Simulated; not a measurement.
{"formula": "Mn4CoRu3", "space_group": "P4/mmm", "property": "Bader charges", "method": {"name": "r²SCAN, with Bader's analysis of the density", "program": "our DFT code", "known_error": "In our tests on over 100 crystals, our DFT code's and VASP's mean charges of an element differed by 0.01 e in the median, and by about 0.3 e at most, in perchlorates, where our DFT code's match a calculation with all the electrons."}, "notes": ["Sites are numbered by element in the order of the structure's list, and are given only where an element's atoms differ by 0.05 e or more.", "A Bader charge is not an oxidation state: in a salt it's usually smaller, and in an alloy it also counts how the atoms share the space.", "Our own script averages the atoms' charges, and gives any maximum of the density on a bond between two like atoms of a non-metal or metalloid to those atoms.", "Electrons between the atoms, as in an electride, count as an atom's unless the density has a maximum there.", "The remaining notes are on the crystal's structure and ground state.", "r²SCAN puts the magnetic metals Cr, Fe and Co too low in energy beside many of their compounds, so one that has been made can seem unstable, most of all where that element is among its competing phases.", "r²SCAN can give a metal moments that are too large, or that the real one lacks, and can choose the wrong order.", "r²SCAN's large moments on Mn made several metals' volumes over 5% too large in our tests."], "structure": {"cell": {"a": 2.95, "c": 11.946}, "sites": [["Mn", "2g", 0, 0, 0.1155], ["Mn", "2g", 0, 0, 0.3727], ["Co", "1c", 0.5, 0.5, 0], ["Ru", "1d", 0.5, 0.5, 0.5], ["Ru", "2h", 0.5, 0.5, 0.2463]], "relaxed_in": "r²SCAN", "starting_structure": "a calculated one from the Alexandria database"}, "values": {"mean_charges_e": {"Mn": 0.63, "Co": -0.45, "Ru": -0.69}, "charges_of_unlike_sites_e": {"Mn1": 0.57, "Mn2": 0.69}, "mean_basin_volumes_Å3": {"Mn": 10.3, "Co": 12.9, "Ru": 16.6}}, "ground_state": {"method": "r²SCAN", "program": "our DFT code", "energy_above_hull_meV_per_atom": 26, "magnetic_order": "ferromagnetic"}, "run_times": {"this_property": ["Our DFT code, r²SCAN single point with Bader charges (8 atoms, 1,152 k-points, spin-polarised): 2.4 min on 4 vCPUs (Intel Xeon)."]}}